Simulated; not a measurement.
{"formula": "Y3RhIr2Al2Sn", "space_group": "Amm2", "property": "orbital make-up of the electronic states", "method": {"name": "r²SCAN, with Löwdin's projections of the states", "program": "our DFT code", "known_error": "In our tests on 61 crystals, our DFT code and VASP agreed within 0.05 eV on a centre and 1 point on a share nine times in ten, but another choice of orbitals often changes a share by 10 to 60% of itself, and typically moves a centre by 0.1 eV, or by 0.3 for an early metal's d and 0.7 for a metal's p."}, "notes": ["Our DFT code projects the states on free atoms' orbitals, made orthogonal by Löwdin's method, and our own script averages over energy, so counts and shares are approximate.", "A shell's centre is the mean energy of the middle 80% of its filled states, over all its element's atoms, and its marks are the means around their 10% and 90% points. Its count includes its share of the bonds, so a formally empty shell has one too.", "Energies are from the Fermi level, and states are counted down to −12 eV, or −17 for Y 4d, Al 3p, Sn 5s and Sn 5p. A shell may have gaps between its marks, so its centre is a mean and needn't be a level. Weight in a distant band can pull a mark far out, and the centre too.", "Densities of states are of both spins, and are converged to about 5%, except beside narrow peaks and in dips. Those at the Fermi level are averaged over about 0.1 eV, so beside a steep edge they take in its tail.", "The rest of the states lies in shells that aren't named, such as most elements' outer s, or in no orbital, as between the atoms. Most metals' empty p shells aren't projected on, so their neighbours' counts and shares take in part of that weight.", "The d shell of Y is wide enough to take in part of the neighbours' states, so its weight in the filled states and at the Fermi level can be too high.", "These states are calculated without spin–orbit coupling, which would split Ir 5d and Sn 5p."], "values": {"filled_shells": {"Y 4d": {"electrons_per_atom": 2.1, "centre_eV": -2.7, "lower_mark_eV": -5.5, "upper_mark_eV": -0.4}, "Rh 4d": {"electrons_per_atom": 8.5, "centre_eV": -2.62, "lower_mark_eV": -4.2, "upper_mark_eV": -1.5}, "Ir 5d": {"electrons_per_atom": 8.2, "centre_eV": -2.61, "lower_mark_eV": -3.8, "upper_mark_eV": -1.4}, "Al 3p": {"electrons_per_atom": 2.1, "centre_eV": -2.93, "lower_mark_eV": -5.9, "upper_mark_eV": -0.4}, "Sn 5s": {"electrons_per_atom": 1.3, "centre_eV": -8.05, "lower_mark_eV": -9.3, "upper_mark_eV": -2.9}, "Sn 5p": {"electrons_per_atom": 2.8, "centre_eV": -3.22, "lower_mark_eV": -5.8, "upper_mark_eV": -0.4}}, "states_at_the_fermi_level_per_eV_per_atom": 0.57, "mean_states_per_eV_per_atom_in_ranges_from_the_fermi_level": {"−1.5 to 0 eV": 0.49, "−0.3 to 0 eV": 0.59, "0 to 0.3 eV": 0.68, "0 to 1.5 eV": 0.52}, "shares_at_the_fermi_level_percent": {"Y 4d": 36, "Al 3p": 19, "Ir 5d": 16, "Sn 5p": 11, "Rh 4d": 6, "Sn 5s": 1, "the rest": 11}, "states_at_the_fermi_level_per_eV_per_atom_of_its_element": {"Y 4d": 0.62, "Rh 4d": 0.32, "Ir 5d": 0.41, "Al 3p": 0.48, "Sn 5s": 0.033, "Sn 5p": 0.58}}, "structure": {"cell": {"a": 4.034, "b": 12.307, "c": 7.157}, "sites": [["Y", "2a", 0, 0, 0], ["Y", "4d", 0, 0.2074, 0.3804], ["Rh", "2a", 0, 0, 0.6038], ["Ir", "4e", 0.5, 0.1724, 0.0818], ["Al", "4e", 0.5, 0.1207, 0.7151], ["Sn", "2b", 0.5, 0, 0.3452]], "relaxed_in": "r²SCAN", "starting_structure": "a calculated one from the Open Quantum Materials Database"}, "ground_state": {"method": "r²SCAN", "program": "our DFT code", "energy_above_hull_meV_per_atom": 76, "magnetic_order": "none"}, "notes_on_the_results": {"notes": ["Within 1.5 eV of the Fermi level the density of states, per eV and atom and averaged over about 0.1 eV, is highest (0.72) at +0.20 eV. It stays above half of that from −0.88 to +1.48 eV. Within 1.5 eV of the Fermi level it is lowest (0.27) at −1.00 eV."]}, "run_times": {"this_property": ["Our DFT code, r²SCAN single point with density of states (9 atoms, 324 k-points, 1,936-point k-mesh for the density of states): 41 s on 16 vCPUs (AMD EPYC)."]}}